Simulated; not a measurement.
{"formula": "In2AlSb3", "space_group": "I-4m2", "property": "a calculation that gave no result", "of": {"calculation": "a search for hops corrected by DFT", "settings": {"ion": "Al", "by": "vacancy", "directions": 1}}, "method": {"name": "a search for hops corrected by DFT, for the crystal as relaxed in r²SCAN+rVV10", "program": "UPET 0.3.1, and the DFT code"}, "notes": ["The remaining notes are on the crystal's structure and ground state.", "Without spin–orbit coupling, a narrow gap in r²SCAN+rVV10 of a compound of Sb, Te, Hg or Tl can be too wide as well as too narrow.", "With spin–orbit coupling a gap in r²SCAN+rVV10 is usually too narrow, so it needn't be nearer the real one than the gap without."], "structure": {"cell": {"a": 4.519, "c": 19.214}, "sites": [["In", "4e", 0, 0, 0.3365], ["Al", "2a", 0, 0, 0], ["Sb", "2c", 0, 0.5, 0.25], ["Sb", "4f", 0, 0.5, 0.5762]], "relaxed_in": "r²SCAN+rVV10", "starting_structure": "a calculated one, made by putting other elements into a structure from the Materials Project or the Crystallography Open Database and relaxing it with the learned potential PET-OMat"}, "ground_state": {"method": "r²SCAN+rVV10", "program": "dft", "energy_above_hull_meV_per_atom": 8, "magnetic_order": "none"}, "notes_on_the_results": {"notes": ["No barrier is given for Al by vacancies, since DFT moves the saddle's atoms so far from the learned potential's places that it may be another one. The search ran in the learned potential PET-MAD, in a supercell of 54 atoms that repeats every 13.6 Å, with the crystal's lattice held. The vacancy is made by removing Al³⁺, against a uniform background charge. A real vacancy may take a lower charge than that. Energies are counted from the vacancy's lowest form, and the potential's values, with the same correction for the cell's size, are in brackets. Those values and all of the potential's other figures below come from structures that the potential relaxed and DFT didn't. The hop calculated in r²SCAN+rVV10 is one of 4.52 Å along a, with its saddle at 1.80 eV (1.71). The potential's own energies, on structures that it relaxed and DFT didn't, give 1.71 eV. Taken as they stand, DFT's give a path in the ab plane at 1.80 eV, which includes +0.11 eV for the cell's size, from structures that the potential relaxed and DFT didn't. That figure fails a check, so it may be far off, and doesn't count as a value. In the supercell the potential has 1.60 eV for the saddle that limits its own easiest path, and on the same structures, with no atom moved, a second potential, PET-OMat, has 1.27 eV."]}, "run_times": {"this_calculation": ["The learned potential PET-MAD, relaxations and nudged elastic bands for a vacancy's hops, then single points of the smaller cell in PET-OMat (53 atoms, at least 2 paths, minima and saddles relaxed again with 323 atoms): 3.5 min on 16 vCPUs (AMD EPYC).", "The learned potential PET-MAD, finite-difference Hessian to precondition DFT's steps, 2 runs (53 atoms): 33 s each on 4 vCPUs (Intel Xeon).", "r²SCAN+rVV10 single point, 2 runs (53 atoms, 4 k-points, charged cell): 31 to 35 s each on 4 vCPUs (AMD EPYC).", "r²SCAN+rVV10 single point, 11 runs (53 atoms, 4 k-points, charged cell): 14 to 19 s each on 16 vCPUs (AMD EPYC), summing to 3.0 min.", "Together these used 1.9 vCPU-hours."]}}